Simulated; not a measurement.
{"formula": "Tl2PdSe2", "space_group": "Pbam", "property": "optical response and colour of a metal", "method": {"name": "r²SCAN+rVV10", "program": "dft", "known_error": "In our tests on 21 metals, its reflectance near 633 nm missed the measured one by 4 percentage points in the median, but by 19 to 28 in copper, TiN and AuAl₂, and in an earlier test by 38 in VN."}, "notes": ["The spectrum is that of independent particles, without local fields or spin–orbit coupling. The free electrons' damping isn't calculated, but taken as 0.1 eV. The transitions between bands are smeared by 0.1 eV, and their lifetimes, which would smooth peaks and dips, are left out.", "A reflectance is a flat surface's at normal incidence, and the colour is that of its mirror reflection in daylight. They and ε are means over polarisations. The film is free-standing and has that mean ε, and the sunlight is AM1.5G. The sphere is far smaller than the wavelength, and a value for a range is a mean over photon energy. The dip is the lowest clear local minimum from 390 to 750 nm, and its place is only rough."], "caution": "Some of these results are doubtful; see the notes after them.", "structure": {"cell": {"a": 6.035, "b": 11.373, "c": 3.695}, "sites": [["Tl", "4g", 0.1131, 0.347, 0], ["Pd", "2a", 0, 0, 0], ["Se", "4h", 0.1795, 0.1124, 0.5]], "relaxed_in": "r²SCAN+rVV10", "starting_structure": "a calculated one from the Materials Project"}, "values": {"unscreened_plasma_energy_of_free_electrons_eV": null, "polarisation_of_plasmon_and_onset": "none, as they are those of the mean ε", "lowest_plasmon_eV": null, "interband_onset_eV": 0.66, "reflectance_percent": {"450 nm": 42, "550 nm": 42, "633 nm": 47, "650 nm": 49}, "permittivity_at_633_nm": {"ε1": 2.4, "ε2": 17}, "dip_in_reflectance": {"wavelength_nm": 400, "reflectance_percent": 41}, "interband_ε2": {"0.5 eV": 0.3, "0.75 eV": 2.6, "1 eV": 14, "1.25 eV": 20, "1.5 eV": 22, "2 eV": 15, "3 eV": 12, "5 eV": 7.3}, "colour_CIELAB": {"L*": 71, "a*": 3, "b*": 2, "C*": 4}, "sunlight_absorbed_by_an_opaque_piece_percent": 54, "daylight_through_a_10_nm_film_percent": 34, "width_of_hyperbolic_range_eV": 0.0, "absorption_of_a_small_sphere_in_water_um2_per_um3": {"400 to 700 nm": 13, "700 to 1350 nm": 3.4}, "mean_interband_ε2_from_800_to_2500_nm": 12}, "ground_state": {"method": "r²SCAN+rVV10", "program": "dft", "energy_above_hull_meV_per_atom": 0, "magnetic_order": "none"}, "notes_on_the_results": {"notes": ["In this method it is a semimetal, whose few free carriers depend on how the Fermi level is smeared. Their plasma energy comes out about 0.7 eV (0.5 along a, 0.9 along b and 0.8 along c), which is too rough to count as a value, and the plasmon gets none either.", "Up to 8 eV, the mean ε₂ of the transitions between bands has a local peak of 24 at 1.7 eV. It first reaches 1 at 0.66 eV.", "At 633 nm, by axis, ε is 3.7 + 13i along a, 9.3 + 11i along b and −5.8 + 27i along c. Depending on the polarisation, it reflects 42% along a, 38% along b and 62% along c, a contrast of 25 points by the unrounded values.", "The absorption of a small sphere of it in water has no strong, clear peak between 0.5 and 5 eV, but rises to 69 μm² per μm³ by 5 eV. The sphere's plasmon needs ε₁ near −3.5 and a small ε₂.", "From 3.63 eV to 4.41 eV, ε₁ is negative for one polarisation and positive for another, and that is the widest of several such stretches. But to count as hyperbolic it has to be larger in size than ε₂ in both, and no such range is 0.05 eV wide. Within that stretch it comes nearest at 3.96 eV, where ε is 1.5 + 12i along a, 2.7 + 14i along b and −2.2 + 11i along c.", "The remaining notes are on the crystal's structure and ground state.", "The ground state's bands, in r²SCAN+rVV10, touch or overlap only slightly, and that functional can close a real gap.", "Spin–orbit coupling takes the ground state's density of states at the Fermi level from 0.08 to 0.12 per eV per atom."]}, "run_times": {"this_property": ["r²SCAN+rVV10 single point with independent-particle optics (10 atoms, 240 k-points, 81 empty bands): 68 min on 4 vCPUs (AMD EPYC)."]}}